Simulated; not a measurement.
{"formula": "ScFe4B4", "space_group": "P4_2/n", "property": "electric field gradients and quadrupole couplings", "method": {"name": "r²SCAN", "program": "dft", "known_error": "In our tests on 74 crystals, none a known magnet or with a U, 83 quadrupole couplings lay typically 10% from the measured ones, but small ones can be far off, and in four salts with nearly degenerate d orbitals Fe's Mössbauer splittings were mostly 1.6 to 3 times too large."}, "notes": ["The gradients are for atoms at rest. Vzz is the tensor's principal value of largest size. A coupling is the size of eQVzz/h, for the isotope's tabulated quadrupole moment Q (Stone, IAEA, INDC(NDS)-0833, 2021).", "The gradients are those of the magnetic state, whose order, uneven filling of the orbitals or slight distortion can give a site a gradient or an asymmetry that the structure's symmetry forbids. Where it makes a site's atoms differ, the largest is given. An NQR line leaves out the hyperfine field of that order, which would split it.", "The remaining notes are on the crystal's structure and ground state.", "r²SCAN puts the magnetic metals Cr, Fe and Co too low in energy beside many of their compounds, so one that has been made can seem unstable, most of all where that element is among its competing phases.", "r²SCAN can give a metal moments that are too large, or that the real one lacks, and can choose the wrong order."], "caution": "Some of these results are doubtful; see the notes after them.", "structure": {"origin_choice": 2, "cell": {"a": 6.82, "c": 3.89}, "sites": [["Sc", "2a", 0.25, 0.25, 0.25], ["Fe", "8g", 0.1174, 0.6262, 0.1309], ["B", "8g", 0.0603, 0.9226, 0.1367]], "relaxed_in": "r²SCAN", "starting_structure": "a calculated one from the Alexandria database"}, "values": {"sites": {"Sc": {"Vzz_1e21_V_per_m2": 7.23, "asymmetry": 0.0, "isotope": "45Sc", "quadrupole_coupling_size_MHz": 38.5, "highest_NQR_line_MHz": 8.25}, "Fe": {"Vzz_1e21_V_per_m2": 5.22, "asymmetry": 0.52}, "B": {"Vzz_1e21_V_per_m2": 1.32, "asymmetry": 0.1, "Vzz_axis": "at right angles to c", "isotope": "11B", "quadrupole_coupling_size_MHz": 1.29, "highest_NQR_line_MHz": 0.649}}}, "ground_state": {"method": "r²SCAN", "program": "dft", "energy_above_hull_meV_per_atom": 131, "magnetic_order": "antiferromagnetic"}, "notes_on_the_results": {"notes": ["Among the atoms of B, Vzz lies along 4 different directions.", "By Löwdin's projections, B's p orbital along the axis of Vzz holds 0.87 electrons, and the two across it 0.98 each on average. These counts move charge from anions to cations, so they compare only between sites with like neighbours, and to about 0.03 electron. In our tests an imbalance of under 0.2 electron followed the gradient poorly.", "At Sc and Fe, a coarser mesh of k-points may change the gradient by up to a quarter, or by 0.04 × 10²¹ V/m² where it is small."]}, "run_times": {"this_property": ["r²SCAN single point with electric field gradients, 2 runs (36 atoms, spin-polarised): 41 s (180 k-points) and 61 s (7×7×7 k-mesh) on 16 vCPUs (AMD EPYC).", "r²SCAN single point (36 atoms, 256 k-points, spin-polarised): 82 s on 16 vCPUs (AMD EPYC).", "Together these used 49 vCPU-minutes."]}}